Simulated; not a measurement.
{"formula": "Sr6TeSe5", "space_group": "C2/m", "property": "phonon spectrum", "method": {"name": "harmonic phonons by finite displacements in r²SCAN+rVV10", "program": "The DFT code for the forces and phonopy 4.13 for the interpolation, with our own scripts for the force constants and sums", "known_error": "In our tests of r²SCAN on insulators without moments, the highest optical frequency at Γ, without any longitudinal shift, was typically 1.3% from the measured one (91 crystals) and the entropy at 298 K 1.2% (62), with nine in ten within about 6 and 4%, but one soft polar mode was 30% too low."}, "notes": ["The force constants are from frozen waves at 6 distinct wavevectors, on a superlattice that is at least 15 Å across.", "The LO–TO splitting is from Born charges and ε∞ found by perturbation theory with r²SCAN.", "The optical frequencies at Γ are without the shift of the longitudinal modes.", "The sums over the modes are given whether or not the crystal survives to each temperature, and leave out anharmonicity and thermal expansion.", "An instability between the calculated wavevectors could be missed, as could a weak one to a uniform strain.", "The Debye temperature is that of a Debye spectrum with the same mean frequency, and can lie far from the usual one, which rests on the sound waves.", "The dispersion's lines are in the reciprocal axes of the conventional cell, and run from Γ up to the wave that doubles the primitive cell. A point with * is interpolated, which is least sure for the lowest branches, and can make a real mode imaginary. At ζ = 0 the longitudinal modes have their shift for that direction.", "Wavevectors q are in the reciprocal axes of the conventional cell. After ≡ comes the shortest equivalent one.", "The values leave out spin–orbit coupling.", "The remaining notes are on the crystal's structure and ground state.", "The gap in r²SCAN+rVV10 is typically 20 to 30% too narrow, by our tests.", "With spin–orbit coupling a gap in r²SCAN+rVV10 is usually too narrow, so it needn't be nearer the real one than the gap without."], "values": {"has_imaginary_modes": false, "highest_frequency_cm-1": 201, "optical_frequencies_at_gamma_cm-1": [80, 82, 85, 91, 91, 93, 93, 96, 101, 104, 111, 111, 116, 119, 120, 122, 123, 124, 129, 131, 131, 134, 134, 139, 140, 142, 142, 147, 148, 150, 155, 161, 168], "highest_longitudinal_frequency_at_gamma_cm-1": 201, "frequencies_at_zone_boundary_cm-1": {"q = (1, 0, 0) ≡ (0, 1, 0)": [50, 52, 64, 64, 72, 72, 86, 87, 93, 94, 95, 95, 100, 101, 103, 111, 112, 119, 120, 120, 124, 131, 131, 134, 135, 136, 138, 143, 143, 147, 151, 154, 161, 167, 176, 187], "q = (1/2, 1/2, 0)": [53, 55, 68, 69, 72, 79, 82, 84, 89, 94, 96, 100, 102, 106, 106, 110, 110, 115, 122, 123, 129, 131, 132, 134, 136, 136, 139, 140, 146, 149, 151, 151, 156, 157, 175, 184], "q = (1/2, 1/2, 1/2)": [58, 61, 61, 63, 67, 70, 71, 74, 88, 90, 99, 101, 103, 108, 110, 112, 113, 115, 118, 125, 129, 129, 133, 134, 135, 135, 140, 142, 145, 148, 152, 156, 159, 166, 172, 174], "q = (0, 0, 1/2)": [60, 60, 62, 63, 79, 83, 85, 88, 89, 91, 91, 93, 97, 98, 114, 118, 118, 120, 123, 123, 124, 125, 130, 130, 134, 134, 138, 140, 142, 147, 148, 152, 154, 154, 189, 193], "q = (1, 0, 1/2) ≡ (0, 1, 1/2)": [60, 61, 64, 67, 75, 75, 76, 78, 82, 83, 90, 98, 105, 113, 115, 117, 121, 123, 124, 125, 125, 126, 128, 131, 132, 137, 141, 142, 144, 148, 152, 155, 156, 162, 166, 170]}, "dispersion_cm-1": {"(ζ, 0, 0)": {"ζ = 0": [0, 0, 0, 80, 83, 85, 91, 91, 93, 93, 96, 101, 104, 111, 111, 116, 119, 120, 123, 123, 124, 129, 131, 131, 134, 139, 140, 142, 142, 146, 147, 148, 155, 160, 168, 200], "ζ = 1/2*": [61, 61, 62, 63, 75, 77, 80, 85, 88, 90, 91, 92, 97, 110, 117, 117, 120, 120, 123, 124, 126, 126, 128, 132, 134, 136, 139, 142, 145, 145, 151, 153, 158, 158, 166, 191], "ζ = 1": [50, 52, 64, 64, 72, 72, 86, 87, 93, 94, 95, 95, 100, 101, 103, 111, 112, 119, 120, 120, 124, 131, 131, 134, 135, 136, 138, 143, 143, 147, 151, 154, 161, 167, 176, 187]}, "(0, ζ, 0)": {"ζ = 0": [0, 0, 0, 80, 82, 86, 91, 91, 93, 93, 96, 101, 104, 111, 111, 116, 119, 120, 122, 124, 124, 129, 131, 131, 134, 139, 140, 142, 142, 147, 148, 150, 150, 161, 168, 200], "ζ = 1/2*": [27, 38, 50, 71, 71, 80, 85, 90, 92, 94, 95, 98, 100, 105, 112, 115, 116, 118, 119, 122, 125, 129, 131, 132, 136, 138, 139, 141, 147, 148, 151, 156, 158, 161, 163, 196], "ζ = 1": [50, 52, 64, 64, 72, 72, 86, 87, 93, 94, 95, 95, 100, 101, 103, 111, 112, 119, 120, 120, 124, 131, 131, 134, 135, 136, 138, 143, 143, 147, 151, 154, 161, 167, 176, 187]}, "(0, 0, ζ)": {"ζ = 0": [0, 0, 0, 81, 82, 85, 91, 91, 93, 93, 96, 101, 104, 111, 111, 116, 119, 120, 122, 123, 124, 129, 131, 133, 134, 139, 140, 140, 142, 147, 148, 148, 155, 159, 168, 200], "ζ = 1/4*": [32, 32, 45, 80, 83, 83, 85, 86, 91, 92, 95, 96, 97, 116, 117, 117, 119, 121, 121, 123, 124, 125, 129, 130, 134, 135, 139, 141, 142, 144, 147, 152, 154, 157, 179, 198], "ζ = 1/2": [60, 60, 62, 63, 79, 83, 85, 88, 89, 91, 91, 93, 97, 98, 114, 118, 118, 120, 123, 123, 124, 125, 130, 130, 134, 134, 138, 140, 142, 147, 148, 152, 154, 154, 189, 193]}}, "density_of_states": {"bin_width_cm-1": 20, "percent_of_modes": [0, 1, 4, 12, 17, 17, 25, 17, 6, 2, 0]}, "mean_frequency_cm-1": 116, "mean_frequency_by_element_cm-1": {"Sr": 115, "Te": 101, "Se": 120}, "debye_temperature_of_the_mean_frequency_K": 222, "widest_gap_cm-1": 0, "zero_point_energy_meV_per_atom": 21.5, "vibrational_free_energy_meV_per_atom": {"50 K": 21, "100 K": 15, "200 K": -11, "298 K": -48, "600 K": -207, "1000 K": -477}, "vibrational_entropy_J_per_K_mol_atoms": {"50 K": 5.5, "100 K": 16.4, "200 K": 31.6, "298 K": 41.1, "600 K": 58.3, "1000 K": 71.0}, "isochoric_heat_capacity_J_per_K_mol_atoms": {"50 K": 11.1, "100 K": 19.7, "200 K": 23.5, "298 K": 24.3, "600 K": 24.8, "1000 K": 24.9}, "isochoric_specific_heat_at_298_K_J_per_g_K": 0.278, "mean_on_site_force_constant_N_per_m": {"Sr": 74, "Te": 87, "Se": 71}, "rms_displacement_along_one_axis_at_298_K_Å": {"Sr": 0.1, "Te": 0.096, "Se": 0.099}, "rms_displacement_along_one_axis_at_0_K_Å": {"Sr": 0.044, "Te": 0.039, "Se": 0.045}, "rms_displacement_by_axis_at_298_K_Å": {"Sr": {"a": 0.1, "b": 0.1, "c": 0.1}, "Te": {"a": 0.096, "b": 0.096, "c": 0.096}, "Se": {"a": 0.099, "b": 0.098, "c": 0.099}}}, "structure": {"cell": {"a": 7.737, "b": 13.398, "c": 7.733, "beta": 109.5}, "sites": [["Sr", "4i", 0.2582, 0, 0.7443], ["Sr", "8j", 0.2432, 0.3281, 0.7456], ["Te", "2a", 0, 0, 0], ["Se", "2d", 0, 0.5, 0.5], ["Se", "4g", 0, 0.3333, 0], ["Se", "4h", 0, 0.1649, 0.5]], "relaxed_in": "r²SCAN+rVV10", "starting_structure": "a calculated one from the Alexandria database"}, "ground_state": {"method": "r²SCAN+rVV10", "program": "dft", "energy_above_hull_meV_per_atom": 13, "magnetic_order": "none"}, "notes_on_the_results": {"notes": ["The zone's boundary is listed only where a wave doubles the cell. The softest mode there has 45% of its kinetic energy on Sr, 30% on Te and 25% on Se. Te moves furthest.", "The spectrum has no gap wider than 6 cm⁻¹."]}, "run_times": {"this_property": ["r²SCAN+rVV10 single point (12 atoms, 48 k-points): 36 s on 4 vCPUs (Intel Xeon).", "r²SCAN+rVV10 single point, 98 runs: from 5 s (12 atoms, 48 k-points) to 25 s (24 atoms, 24 k-points) on 16 vCPUs (AMD EPYC), summing to 28 min.", "r²SCAN DFPT permittivity and Born charges with their ground state (12 atoms, 36 k-points, further k-points of its own for the field's response): 36 s on 16 vCPUs (AMD EPYC).", "phonopy, phonon spectrum and thermal properties from given force constants (12 atoms): 3 s on 4 vCPUs (AMD EPYC).", "phonopy, phonon density of states from given force constants (12 atoms): 2 s on 4 vCPUs (AMD EPYC).", "phonopy, phonon dispersion from given force constants (12 atoms): 2 s on 4 vCPUs (AMD EPYC).", "Together these used 7.7 vCPU-hours."]}}